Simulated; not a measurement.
{"formula": "Li2Fe(PO4)2", "space_group": "P-1", "property": "orbital make-up of the electronic states", "method": {"name": "r²SCAN+U (U = 2.5 eV on Fe), with Löwdin's projections of the states", "program": "our DFT code", "known_error": "In our tests on eleven compounds of Cr to Ni, VASP's U, which acts on other orbitals than our DFT code's, gave the d states 1 to 9 points more of the valence edge, in one made the lowest empty state another band's, and moved the d states' centre up by up to 0.4 eV and the anion's p down by up to 0.6 in the five where those were compared, while another choice of orbitals often changes a share by 10 to 60% of itself."}, "notes": ["Our DFT code projects the states on free atoms' orbitals, made orthogonal by Löwdin's method, and our own script averages over energy, so counts and shares are approximate.", "A shell's centre is the mean energy of the middle 80% of its filled states, over all its element's atoms, and its marks are the means around their 10% and 90% points. Its count includes its share of the bonds, so a formally empty shell has one too.", "What a shell has below the lowest energy that is counted, as in the 2s bands of N, O and F, is left out, so its count can be short.", "Energies are from the valence-band top, and states are counted down to −12 eV. A shell may have gaps between its marks, so its centre is a mean and needn't be a level. Weight in a distant band can pull a mark far out, and the centre too.", "The U lowers the filled states of the shell that it acts on and raises the empty ones, so these figures depend on its size.", "The shares of the highest filled and the lowest empty state are means over any states that are degenerate with them. Those within 0.3 eV can differ, since a flatter band nearby can outweigh that state.", "The rest of the states lies in shells that aren't named, such as most elements' outer s, or in no orbital, as between the atoms. Most metals' empty p shells aren't projected on, so their neighbours' counts and shares take in part of that weight.", "The remaining notes are on the crystal's structure and ground state.", "In our tests on oxides, the gap in r²SCAN with a U missed measured ones by 0.5 eV on average, and was about as often too wide as too narrow.", "r²SCAN+U can choose the wrong magnetic order, or give one to a crystal that really has none."], "structure": {"cell": {"a": 4.89, "b": 4.875, "c": 6.939, "alpha": 83.46, "beta": 89.16, "gamma": 60.64}, "sites": [["Li", "2i", 0.3061, 0.3878, 0.7152], ["Fe", "1a", 0, 0, 0], ["P", "2i", 0.3526, 0.2808, 0.2401], ["O", "2i", 0.0676, 0.6045, 0.167], ["O", "2i", 0.3269, 0.009, 0.1662], ["O", "2i", 0.3292, 0.2597, 0.4633], ["O", "2i", 0.3374, 0.7325, 0.8187]], "relaxed_in": "r²SCAN+U (U = 2.5 eV on Fe)", "starting_structure": "a calculated one from the Alexandria database"}, "values": {"filled_shells": {"Fe 3d": {"electrons_per_atom": 5.6, "centre_eV": -5.71, "lower_mark_eV": -7.5, "upper_mark_eV": -1.9}, "P 3p": {"electrons_per_atom": 1.0, "centre_eV": -4.84, "lower_mark_eV": -6.4, "upper_mark_eV": -2.5}, "O 2p": {"electrons_per_atom": 5.0, "centre_eV": -2.65, "lower_mark_eV": -6.2, "upper_mark_eV": -0.4}}, "shares_within_0.3_eV_of_the_valence_band_top_percent": {"O 2p": 95, "Fe 3d": 3, "the rest": 1}, "shares_within_0.3_eV_of_the_conduction_band_bottom_percent": {"O 2p": 94, "P 3p": 1, "Fe 3d": 1, "the rest": 3}, "shares_of_the_highest_filled_state_percent": {"O 2p": 96, "Fe 3d": 2, "the rest": 2}, "shares_of_the_lowest_empty_state_percent": {"O 2p": 94, "P 3p": 2, "Fe 3d": 1, "the rest": 4}}, "ground_state": {"method": "r²SCAN+U", "program": "our DFT code", "energy_above_hull_meV_per_atom": 80, "magnetic_order": "antiferromagnetic"}, "run_times": {"this_property": ["Our DFT code, r²SCAN+U single point with density of states (26 atoms, 60 k-points, 672-point k-mesh for the density of states, spin-polarised): 2.2 min on 16 vCPUs (Intel Xeon)."]}}